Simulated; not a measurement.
{"material": "amorphous Hf₁O₁.₇₁N₀.₁₉ on GaN", "family": "amorphous insulators on GaN and silicon carbide", "design": {"channel": "GaN", "host": "Hf", "guest": null, "share": 0.2, "nitrogen": 0.1}, "what": "one periodic stack of amorphous Hf₁O₁.₇₁N₀.₁₉ and GaN(0001), with two interfaces", "formula": "Ga120Hf37H18N128O71", "method": "Quenched from the melt with the learned potential PET-MAD, and partly relaxed in r²SCAN with the channel's inner planes held. The barriers use this stack's line-up, HSE06 edges for the channel, and dielectric-dependent PBE0 edges for the vibrating glass. The channel is two mirrored halves, whose backs are capped with hydrogen and face each other across a gap.", "check_against_measurements": {"summary": "Barriers for holes were compared with 18 photoemission values from three groups, mostly of simple oxides on GaN. A change of insulator within one group's values was 0.63 eV off, against 1.03 eV for predicting no change, but among the metal oxides alone it was hardly better than predicting no change. Barriers for electrons failed the same check (1.6 eV off, no better than no change), and oxynitrides, the interface's own dipole and the other properties are unchecked.", "properties": {"barrier for holes": {"bar": "missed, with an error in a change of 0.63 eV, where 0.5 was allowed and predicting no change gives 1.03", "least_change_taken_as_resolved": "0.65 eV"}}, "failed": {"barrier for electrons": "an error in a change of 1.63 eV, against a bar of 0.50 and 1.60 for predicting no change"}}, "known_limit": "Against 12 measured cases on GaN and SiC, ten of this method's conduction edges were within about 0.8 eV, as often high as low. MgO's was about 3 eV too low, and that of an oxide of Al and Ti 1.5 eV too high. So a change in the barrier for electrons between insulators was no better than predicting none.", "caveats": ["By our own rule, a cell is partly crystallised if its cations' strongest Bragg peak is over half a perfect crystal's. Glassy ones have 0.15 to 0.4 of it, and some lie between.", "The hybrid's gaps of these glasses can miss those of real films by about 2 eV either way. Silica's is 9.9 eV against a measured 8.9 (Afanas'ev and Stesmans, 2000), and MgO's barriers on GaN are 2.3 eV for holes and 0.1 for electrons, against a measured 1.2 and 2.8 (Supardan and colleagues, 2019)."], "against_photoemission": "This very pair wasn't compared. In the check's HfO₂ on GaN, the barrier for holes is 0.31 eV above the median of 2 series of measurements (whose values span 1.3 eV). Nitrogen moves the valence edge, and this design may miss by another amount.", "quench_ps": 13.8, "partly_crystallised": false, "strongest_bragg_peak_of_the_cations": 0.375, "barriers_ev": {"electrons": 1.875, "holes": 0.267}, "r2scan_gap_at_one_k_point_ev": 2.104, "largest_force_left_ev_angstrom": 0.104, "structure_from_learned_potential": {"lattice_angstrom": [[9.567, 5.524, 0.0], [-9.567, 5.524, 0.0], [0.0, 0.0, 44.361]], "sites_fractional": [["Ga", 0.002, 0.4988, 0.6301], ["Ga", 0.1713, 0.8377, 0.6317], ["Ga", 0.9991, 0.9982, 0.6332], ["Ga", 0.1657, 0.3313, 0.6311], ["Ga", 0.3329, 0.6669, 0.6313], ["Ga", 0.3268, 0.164, 0.6307], ["Ga", 0.4959, 0.5016, 0.6321], ["Ga", 0.664, 0.8341, 0.6363], ["Ga", 0.5006, 0.0014, 0.6323], ["Ga", 0.6711, 0.3352, 0.633], ["Ga", 0.8285, 0.6641, 0.6338], ["Ga", 0.8352, 0.167, 0.6334], ["N", 0.1671, 0.6682, 0.6174], ["N", 0.3365, 0.0009, 0.6167], ["N", 0.1613, 0.1633, 0.6164], ["N", 0.331, 0.4995, 0.6174], ["N", 0.5003, 0.8345, 0.6186], ["N", 0.5007, 0.3339, 0.6197], ["N", 0.6646, 0.6685, 0.6188], ["N", 0.8308, 0.9985, 0.6191], ["N", 0.6689, 0.1683, 0.619], ["N", 0.8348, 0.5025, 0.6181], ["N", 0.9988, 0.8305, 0.6197], ["N", 0.9982, 0.3309, 0.6172], ["Ga", 0.1671, 0.6672, 0.5735], ["Ga", 0.3341, 0.9999, 0.5733], ["Ga", 0.1653, 0.1656, 0.5733], ["Ga", 0.333, 0.4998, 0.5735], ["Ga", 0.501, 0.8338, 0.5744], ["Ga", 0.5003, 0.3334, 0.5744], ["Ga", 0.6667, 0.6678, 0.5746], ["Ga", 0.8327, 0.9995, 0.5748], ["Ga", 0.6673, 0.1669, 0.5743], ["Ga", 0.8334, 0.5008, 0.5739], ["Ga", 0.9997, 0.833, 0.5746], ["Ga", 0.9994, 0.3322, 0.5735], ["N", 0.0, 0.5, 0.5595], ["N", 0.1667, 0.8333, 0.5595], ["N", 0.0, 0.0, 0.5595], ["N", 0.1667, 0.3333, 0.5595], ["N", 0.3333, 0.6667, 0.5595], ["N", 0.3333, 0.1667, 0.5595], ["N", 0.5, 0.5, 0.5595], ["N", 0.6667, 0.8333, 0.5595], ["N", 0.5, 0.0, 0.5595], ["N", 0.6667, 0.3333, 0.5595], ["N", 0.8333, 0.6667, 0.5595], ["N", 0.8333, 0.1667, 0.5595], ["Ga", 0.0, 0.5, 0.5154], ["Ga", 0.1667, 0.8333, 0.5154], ["Ga", 0.0, 0.0, 0.5154], ["Ga", 0.1667, 0.3333, 0.5154], ["Ga", 0.3333, 0.6667, 0.5154], ["Ga", 0.3333, 0.1667, 0.5154], ["Ga", 0.5, 0.5, 0.5154], ["Ga", 0.6667, 0.8333, 0.5154], ["Ga", 0.5, 0.0, 0.5154], ["Ga", 0.6667, 0.3333, 0.5154], ["Ga", 0.8333, 0.6667, 0.5154], ["Ga", 0.8333, 0.1667, 0.5154], ["N", 0.1667, 0.6667, 0.501], ["N", 0.3333, 1.0, 0.501], ["N", 0.1667, 0.1667, 0.501], ["N", 0.3333, 0.5, 0.501], ["N", 0.5, 0.8333, 0.501], ["N", 0.5, 0.3333, 0.501], ["N", 0.6667, 0.6667, 0.501], ["N", 0.8333, 1.0, 0.501], ["N", 0.6667, 0.1667, 0.501], ["N", 0.8333, 0.5, 0.501], ["N", 0.0, 0.8333, 0.501], ["N", 1.0, 0.3333, 0.501], ["Ga", 0.1667, 0.6667, 0.4568], ["Ga", 0.3333, 1.0, 0.4568], ["Ga", 0.1667, 0.1667, 0.4568], ["Ga", 0.3333, 0.5, 0.4568], ["Ga", 0.5, 0.8333, 0.4568], ["Ga", 0.5, 0.3333, 0.4568], ["Ga", 0.6667, 0.6667, 0.4568], ["Ga", 0.8333, 1.0, 0.4568], ["Ga", 0.6667, 0.1667, 0.4568], ["Ga", 0.8333, 0.5, 0.4568], ["Ga", 0.0, 0.8333, 0.4568], ["Ga", 1.0, 0.3333, 0.4568], ["N", 0.0, 0.5, 0.4424], ["N", 0.1667, 0.8333, 0.4424], ["N", 0.0, 0.0, 0.4424], ["N", 0.1667, 0.3333, 0.4424], ["N", 0.3333, 0.6667, 0.4424], ["N", 0.3333, 0.1667, 0.4424], ["N", 0.5, 0.5, 0.4424], ["N", 0.6667, 0.8333, 0.4424], ["N", 0.5, 0.0, 0.4424], ["N", 0.6667, 0.3333, 0.4424], ["N", 0.8333, 0.6667, 0.4424], ["N", 0.8333, 0.1667, 0.4424], ["Ga", 0.0, 0.5, 0.3983], ["Ga", 0.1667, 0.8333, 0.3983], ["Ga", 0.0, 0.0, 0.3983], ["Ga", 0.1667, 0.3333, 0.3983], ["Ga", 0.3333, 0.6667, 0.3983], ["Ga", 0.3333, 0.1667, 0.3983], ["Ga", 0.5, 0.5, 0.3983], ["Ga", 0.6667, 0.8333, 0.3983], ["Ga", 0.5, 0.0, 0.3983], ["Ga", 0.6667, 0.3333, 0.3983], ["Ga", 0.8333, 0.6667, 0.3983], ["Ga", 0.8333, 0.1667, 0.3983], ["N", 0.1667, 0.6667, 0.3839], ["N", 0.3333, 1.0, 0.3839], ["N", 0.1667, 0.1667, 0.3839], ["N", 0.3333, 0.5, 0.3839], ["N", 0.5, 0.8333, 0.3839], ["N", 0.5, 0.3333, 0.3839], ["N", 0.6667, 0.6667, 0.3839], ["N", 0.8333, 1.0, 0.3839], ["N", 0.6667, 0.1667, 0.3839], ["N", 0.8333, 0.5, 0.3839], ["N", 0.0, 0.8333, 0.3839], ["N", 1.0, 0.3333, 0.3839], ["H", 0.3333, 1.0, 0.3609], ["H", 0.1667, 0.1667, 0.3609], ["H", 0.3333, 0.5, 0.3609], ["H", 0.5, 0.8333, 0.3609], ["H", 0.6667, 0.6667, 0.3609], ["H", 0.6667, 0.1667, 0.3609], ["H", 0.8333, 0.5, 0.3609], ["H", 0.0, 0.8333, 0.3609], ["H", 1.0, 0.3333, 0.3609], ["Ga", 0.9982, 0.4966, 0.9994], ["Ga", 0.1689, 0.833, 0.0068], ["Ga", 0.0025, 0.0034, 0.9982], ["Ga", 0.1733, 0.3327, 0.9978], ["Ga", 0.3386, 0.6642, 0.9994], ["Ga", 0.3363, 0.1678, 0.9988], ["Ga", 0.5063, 0.5007, 0.0024], ["Ga", 0.6671, 0.8357, 0.999], ["Ga", 0.5039, 0.9991, 0.0004], ["Ga", 0.6693, 0.3325, 0.0029], ["Ga", 0.8343, 0.6672, 0.0012], ["Ga", 0.839, 0.1661, 0.0013], ["N", 0.1688, 0.6646, 0.013], ["N", 0.3361, 0.0011, 0.0143], ["N", 0.1703, 0.1658, 0.0137], ["N", 0.336, 0.4986, 0.0146], ["N", 0.4994, 0.8325, 0.0147], ["N", 0.5004, 0.3299, 0.0153], ["N", 0.6696, 0.6716, 0.0151], ["N", 0.8364, 0.9984, 0.0147], ["N", 0.6699, 0.1648, 0.0149], ["N", 0.8353, 0.5005, 0.0156], ["N", 0.0032, 0.8366, 0.0139], ["N", 0.0076, 0.3343, 0.014], ["Ga", 0.1671, 0.6646, 0.0588], ["Ga", 0.3354, 0.0021, 0.0591], ["Ga", 0.167, 0.1669, 0.0578], ["Ga", 0.333, 0.4992, 0.0584], ["Ga", 0.5003, 0.833, 0.0584], ["Ga", 0.4995, 0.3327, 0.0591], ["Ga", 0.6669, 0.668, 0.0587], ["Ga", 0.8336, 0.9993, 0.0584], ["Ga", 0.6674, 0.1662, 0.0589], ["Ga", 0.8339, 0.5002, 0.0591], ["Ga", 0.9989, 0.8344, 0.059], ["Ga", 0.0017, 0.3333, 0.0581], ["N", 0.0, 0.5, 0.073], ["N", 0.1667, 0.8333, 0.073], ["N", 0.0, 0.0, 0.073], ["N", 0.1667, 0.3333, 0.073], ["N", 0.3333, 0.6667, 0.073], ["N", 0.3333, 0.1667, 0.073], ["N", 0.5, 0.5, 0.073], ["N", 0.6667, 0.8333, 0.073], ["N", 0.5, 0.0, 0.073], ["N", 0.6667, 0.3333, 0.073], ["N", 0.8333, 0.6667, 0.073], ["N", 0.8333, 0.1667, 0.073], ["Ga", 0.0, 0.5, 0.1171], ["Ga", 0.1667, 0.8333, 0.1171], ["Ga", 0.0, 0.0, 0.1171], ["Ga", 0.1667, 0.3333, 0.1171], ["Ga", 0.3333, 0.6667, 0.1171], ["Ga", 0.3333, 0.1667, 0.1171], ["Ga", 0.5, 0.5, 0.1171], ["Ga", 0.6667, 0.8333, 0.1171], ["Ga", 0.5, 0.0, 0.1171], ["Ga", 0.6667, 0.3333, 0.1171], ["Ga", 0.8333, 0.6667, 0.1171], ["Ga", 0.8333, 0.1667, 0.1171], ["N", 0.1667, 0.6667, 0.1315], ["N", 0.3333, 1.0, 0.1315], ["N", 0.1667, 0.1667, 0.1315], ["N", 0.3333, 0.5, 0.1315], ["N", 0.5, 0.8333, 0.1315], ["N", 0.5, 0.3333, 0.1315], ["N", 0.6667, 0.6667, 0.1315], ["N", 0.8333, 1.0, 0.1315], ["N", 0.6667, 0.1667, 0.1315], ["N", 0.8333, 0.5, 0.1315], ["N", 0.0, 0.8333, 0.1315], ["N", 1.0, 0.3333, 0.1315], ["Ga", 0.1667, 0.6667, 0.1756], ["Ga", 0.3333, 1.0, 0.1756], ["Ga", 0.1667, 0.1667, 0.1756], ["Ga", 0.3333, 0.5, 0.1756], ["Ga", 0.5, 0.8333, 0.1756], ["Ga", 0.5, 0.3333, 0.1756], ["Ga", 0.6667, 0.6667, 0.1756], ["Ga", 0.8333, 1.0, 0.1756], ["Ga", 0.6667, 0.1667, 0.1756], ["Ga", 0.8333, 0.5, 0.1756], ["Ga", 0.0, 0.8333, 0.1756], ["Ga", 1.0, 0.3333, 0.1756], ["N", 0.0, 0.5, 0.1901], ["N", 0.1667, 0.8333, 0.1901], ["N", 0.0, 0.0, 0.1901], ["N", 0.1667, 0.3333, 0.1901], ["N", 0.3333, 0.6667, 0.1901], ["N", 0.3333, 0.1667, 0.1901], ["N", 0.5, 0.5, 0.1901], ["N", 0.6667, 0.8333, 0.1901], ["N", 0.5, 0.0, 0.1901], ["N", 0.6667, 0.3333, 0.1901], ["N", 0.8333, 0.6667, 0.1901], ["N", 0.8333, 0.1667, 0.1901], ["Ga", 0.0, 0.5, 0.2342], ["Ga", 0.1667, 0.8333, 0.2342], ["Ga", 0.0, 0.0, 0.2342], ["Ga", 0.1667, 0.3333, 0.2342], ["Ga", 0.3333, 0.6667, 0.2342], ["Ga", 0.3333, 0.1667, 0.2342], ["Ga", 0.5, 0.5, 0.2342], ["Ga", 0.6667, 0.8333, 0.2342], ["Ga", 0.5, 0.0, 0.2342], ["Ga", 0.6667, 0.3333, 0.2342], ["Ga", 0.8333, 0.6667, 0.2342], ["Ga", 0.8333, 0.1667, 0.2342], ["N", 0.1667, 0.6667, 0.2486], ["N", 0.3333, 1.0, 0.2486], ["N", 0.1667, 0.1667, 0.2486], ["N", 0.3333, 0.5, 0.2486], ["N", 0.5, 0.8333, 0.2486], ["N", 0.5, 0.3333, 0.2486], ["N", 0.6667, 0.6667, 0.2486], ["N", 0.8333, 1.0, 0.2486], ["N", 0.6667, 0.1667, 0.2486], ["N", 0.8333, 0.5, 0.2486], ["N", 0.0, 0.8333, 0.2486], ["N", 1.0, 0.3333, 0.2486], ["H", 0.3333, 1.0, 0.2716], ["H", 0.1667, 0.1667, 0.2716], ["H", 0.3333, 0.5, 0.2716], ["H", 0.5, 0.8333, 0.2716], ["H", 0.6667, 0.6667, 0.2716], ["H", 0.6667, 0.1667, 0.2716], ["H", 0.8333, 0.5, 0.2716], ["H", 0.0, 0.8333, 0.2716], ["H", 1.0, 0.3333, 0.2716], ["O", 0.2978, 0.726, 0.8475], ["Hf", 0.5073, 0.1605, 0.932], ["O", 0.3421, 0.1559, 0.9562], ["O", 0.7311, 0.196, 0.7271], ["Hf", 0.4478, 0.8272, 0.9274], ["O", 0.8323, 0.6633, 0.9607], ["O", 0.393, 0.1737, 0.8962], ["Hf", 0.9626, 0.2276, 0.871], ["O", 0.3204, 0.6546, 0.6735], ["O", 0.201, 0.8369, 0.6735], ["O", 0.4781, 0.7969, 0.788], ["O", 0.5058, 0.3622, 0.7697], ["Hf", 0.9394, 0.0984, 0.7653], ["O", 0.5298, 0.4974, 0.9612], ["Hf", 0.8172, 0.426, 0.8695], ["N", 0.0105, 0.0033, 0.7974], ["O", 0.8312, 0.003, 0.7242], ["Hf", 0.6253, 0.7132, 0.8823], ["O", 0.1772, 0.2961, 0.7791], ["O", 0.0204, 0.4911, 0.6718], ["O", 0.5095, 0.0251, 0.9015], ["O", 0.3608, 0.6563, 0.9582], ["Hf", 0.8865, 0.5932, 0.7594], ["Hf", 0.6451, 0.0282, 0.866], ["O", 0.4076, 0.2958, 0.8264], ["N", 0.6025, 0.1843, 0.7922], ["Hf", 0.8572, 0.3179, 0.9328], ["Hf", 0.584, 0.231, 0.7485], ["O", 0.7069, 0.3647, 0.6749], ["O", 0.0299, 0.736, 0.7887], ["O", 0.7534, 0.9326, 0.7811], ["Hf", 0.178, 0.1504, 0.9272], ["O", 0.0104, 0.3069, 0.728], ["O", 0.8117, 0.8179, 0.9109], ["O", 0.5996, 0.8238, 0.8436], ["N", 0.258, 0.6459, 0.734], ["Hf", 0.6142, 0.4653, 0.6995], ["O", 0.8678, 0.5916, 0.9016], ["O", 0.9777, 0.5749, 0.7199], ["N", 0.6313, 0.6377, 0.7264], ["O", 0.9634, 0.9758, 0.6752], ["Hf", 0.3857, 0.4996, 0.933], ["O", 0.8449, 0.1647, 0.9596], ["O", 0.648, 0.4259, 0.8512], ["O", 0.4871, 0.5508, 0.8488], ["O", 0.1108, 0.1132, 0.734], ["O", 0.7317, 0.4265, 0.7315], ["Hf", 0.2942, 0.9509, 0.8791], ["Hf", 0.4533, 0.3678, 0.8733], ["O", 0.2208, 0.8896, 0.7317], ["Hf", 0.3467, 0.0333, 0.6977], ["N", 0.5699, 0.5209, 0.9046], ["Hf", 0.1867, 0.1788, 0.8173], ["Hf", 0.7063, 0.5134, 0.935], ["O", 0.9071, 0.2198, 0.7909], ["O", 0.278, 0.8181, 0.9121], ["O", 0.5053, 0.0175, 0.6751], ["Hf", 0.8627, 0.3689, 0.7034], ["Hf", 0.5834, 0.4779, 0.8082], ["O", 0.2413, 0.0512, 0.841], ["Hf", 0.4095, 0.0876, 0.8121], ["Hf", 0.8057, 0.8097, 0.7019], ["N", 0.4462, 0.2449, 0.7164], ["Hf", 0.3699, 0.8344, 0.7561], ["O", 0.0067, 0.0266, 0.9567], ["Hf", 0.8203, 0.8877, 0.8212], ["Hf", 0.1287, 0.684, 0.8233], ["O", 0.6322, 0.8877, 0.9008], ["Hf", 0.61, 0.7336, 0.7669], ["Hf", 0.649, 0.001, 0.7047], ["O", 0.7563, 0.4737, 0.7926], ["O", 0.4827, 0.5034, 0.6745], ["O", 0.9677, 0.4664, 0.7716], ["O", 0.8399, 0.1734, 0.6769], ["O", 0.1015, 0.7879, 0.8594], ["O", 0.1333, 0.9653, 0.9043], ["O", 0.2888, 0.8915, 0.7923], ["O", 0.6638, 0.3242, 0.9606], ["O", 0.1531, 0.3015, 0.6713], ["Hf", 0.8114, 0.3186, 0.805], ["O", 0.2821, 0.1155, 0.7784], ["O", 0.2158, 0.3328, 0.9569], ["Hf", 0.9574, 0.7899, 0.8885], ["O", 0.4853, 0.0187, 0.7332], ["O", 0.693, 0.3263, 0.9092], ["O", 0.4634, 0.0119, 0.8473], ["O", 0.4646, 0.562, 0.7898], ["O", 0.7254, 0.6952, 0.7979], ["O", 0.9703, 0.3952, 0.8948], ["Hf", 0.4092, 0.6638, 0.824], ["Hf", 0.02, 0.1634, 0.6974], ["N", 0.6487, 0.8333, 0.6791], ["O", 0.4284, 0.6552, 0.9034], ["O", 0.84, 0.0335, 0.8519], ["O", 0.2737, 0.1096, 0.669], ["O", 0.817, 0.7618, 0.8558], ["O", 0.9533, 0.5079, 0.8347], ["O", 0.5342, 0.8193, 0.7316], ["O", 0.787, 0.134, 0.904], ["O", 0.4898, 0.9993, 0.9586], ["O", 0.9711, 0.4721, 0.9592], ["Hf", 0.1098, 0.9197, 0.766], ["O", 0.9271, 0.7958, 0.7408], ["Hf", 0.8199, 0.9932, 0.9303], ["Hf", 0.3222, 0.2824, 0.747], ["Hf", 0.1475, 0.4583, 0.7606], ["O", 0.7898, 0.6481, 0.6761], ["O", 0.3231, 0.4508, 0.7305], ["O", 0.012, 0.1357, 0.9052], ["O", 0.1289, 0.2727, 0.8461], ["Hf", 0.1573, 0.665, 0.6964], ["N", 0.7785, 0.2381, 0.8497], ["Hf", 0.4421, 0.631, 0.705], ["O", 0.2153, 0.5774, 0.7995], ["O", 0.292, 0.339, 0.9025], ["O", 0.6616, 0.8689, 0.9587]]}, "structure_after_r2scan": {"lattice_angstrom": [[9.567, 5.524, 0.0], [-9.567, 5.524, 0.0], [0.0, 0.0, 44.361]], "sites_fractional": [["Ga", 0.0004, 0.4992, 0.6302], ["Ga", 0.1695, 0.838, 0.6316], ["Ga", 0.9975, 0.9992, 0.6332], ["Ga", 0.1639, 0.3316, 0.6309], ["Ga", 0.3307, 0.6672, 0.6313], ["Ga", 0.3253, 0.1649, 0.6304], ["Ga", 0.4943, 0.5024, 0.632], ["Ga", 0.6618, 0.8347, 0.6363], ["Ga", 0.4983, 0.0019, 0.6322], ["Ga", 0.6692, 0.3361, 0.633], ["Ga", 0.8268, 0.6649, 0.6338], ["Ga", 0.8331, 0.1674, 0.6333], ["N", 0.1652, 0.6685, 0.6173], ["N", 0.3346, 0.0014, 0.6166], ["N", 0.1596, 0.1637, 0.6162], ["N", 0.3294, 0.5002, 0.6173], ["N", 0.4979, 0.835, 0.6185], ["N", 0.4992, 0.3348, 0.6195], ["N", 0.6631, 0.6688, 0.6186], ["N", 0.8294, 0.9993, 0.6189], ["N", 0.667, 0.169, 0.6188], ["N", 0.8334, 0.5031, 0.6181], ["N", 0.9972, 0.8314, 0.6196], ["N", 0.9964, 0.3316, 0.6171], ["Ga", 0.1668, 0.6672, 0.5736], ["Ga", 0.3339, 0.9999, 0.5734], ["Ga", 0.165, 0.1657, 0.5733], ["Ga", 0.3329, 0.5, 0.5736], ["Ga", 0.5007, 0.8339, 0.5745], ["Ga", 0.5003, 0.3337, 0.5745], ["Ga", 0.6665, 0.6679, 0.5747], ["Ga", 0.8324, 0.9997, 0.5749], ["Ga", 0.6671, 0.167, 0.5744], ["Ga", 0.8333, 0.501, 0.5741], ["Ga", 0.9993, 0.8331, 0.5747], ["Ga", 0.9992, 0.3323, 0.5736], ["N", 0.0, 0.5, 0.5595], ["N", 0.1667, 0.8333, 0.5595], ["N", 0.0, 0.0, 0.5595], ["N", 0.1667, 0.3333, 0.5595], ["N", 0.3333, 0.6667, 0.5595], ["N", 0.3333, 0.1667, 0.5595], ["N", 0.5, 0.5, 0.5595], ["N", 0.6667, 0.8333, 0.5595], ["N", 0.5, 0.0, 0.5595], ["N", 0.6667, 0.3333, 0.5595], ["N", 0.8333, 0.6667, 0.5595], ["N", 0.8333, 0.1667, 0.5595], ["Ga", 0.0, 0.5, 0.5154], ["Ga", 0.1667, 0.8333, 0.5154], ["Ga", 0.0, 0.0, 0.5154], ["Ga", 0.1667, 0.3333, 0.5154], ["Ga", 0.3333, 0.6667, 0.5154], ["Ga", 0.3333, 0.1667, 0.5154], ["Ga", 0.5, 0.5, 0.5154], ["Ga", 0.6667, 0.8333, 0.5154], ["Ga", 0.5, 0.0, 0.5154], ["Ga", 0.6667, 0.3333, 0.5154], ["Ga", 0.8333, 0.6667, 0.5154], ["Ga", 0.8333, 0.1667, 0.5154], ["N", 0.1667, 0.6667, 0.501], ["N", 0.3333, 1.0, 0.501], ["N", 0.1667, 0.1667, 0.501], ["N", 0.3333, 0.5, 0.501], ["N", 0.5, 0.8333, 0.501], ["N", 0.5, 0.3333, 0.501], ["N", 0.6667, 0.6667, 0.501], ["N", 0.8333, 1.0, 0.501], ["N", 0.6667, 0.1667, 0.501], ["N", 0.8333, 0.5, 0.501], ["N", 0.0, 0.8333, 0.501], ["N", 1.0, 0.3333, 0.501], ["Ga", 0.1667, 0.6667, 0.4568], ["Ga", 0.3333, 1.0, 0.4568], ["Ga", 0.1667, 0.1667, 0.4568], ["Ga", 0.3333, 0.5, 0.4568], ["Ga", 0.5, 0.8333, 0.4568], ["Ga", 0.5, 0.3333, 0.4568], ["Ga", 0.6667, 0.6667, 0.4568], ["Ga", 0.8333, 1.0, 0.4568], ["Ga", 0.6667, 0.1667, 0.4568], ["Ga", 0.8333, 0.5, 0.4568], ["Ga", 0.0, 0.8333, 0.4568], ["Ga", 1.0, 0.3333, 0.4568], ["N", 0.0, 0.5, 0.4424], ["N", 0.1667, 0.8333, 0.4424], ["N", 0.0, 0.0, 0.4424], ["N", 0.1667, 0.3333, 0.4424], ["N", 0.3333, 0.6667, 0.4424], ["N", 0.3333, 0.1667, 0.4424], ["N", 0.5, 0.5, 0.4424], ["N", 0.6667, 0.8333, 0.4424], ["N", 0.5, 0.0, 0.4424], ["N", 0.6667, 0.3333, 0.4424], ["N", 0.8333, 0.6667, 0.4424], ["N", 0.8333, 0.1667, 0.4424], ["Ga", 0.0, 0.5, 0.3983], ["Ga", 0.1667, 0.8333, 0.3983], ["Ga", 0.0, 0.0, 0.3983], ["Ga", 0.1667, 0.3333, 0.3983], ["Ga", 0.3333, 0.6667, 0.3983], ["Ga", 0.3333, 0.1667, 0.3983], ["Ga", 0.5, 0.5, 0.3983], ["Ga", 0.6667, 0.8333, 0.3983], ["Ga", 0.5, 0.0, 0.3983], ["Ga", 0.6667, 0.3333, 0.3983], ["Ga", 0.8333, 0.6667, 0.3983], ["Ga", 0.8333, 0.1667, 0.3983], ["N", 0.1667, 0.6667, 0.3839], ["N", 0.3333, 1.0, 0.3839], ["N", 0.1667, 0.1667, 0.3839], ["N", 0.3333, 0.5, 0.3839], ["N", 0.5, 0.8333, 0.3839], ["N", 0.5, 0.3333, 0.3839], ["N", 0.6667, 0.6667, 0.3839], ["N", 0.8333, 1.0, 0.3839], ["N", 0.6667, 0.1667, 0.3839], ["N", 0.8333, 0.5, 0.3839], ["N", 0.0, 0.8333, 0.3839], ["N", 1.0, 0.3333, 0.3839], ["H", 0.3333, 1.0, 0.3609], ["H", 0.1667, 0.1667, 0.3609], ["H", 0.3333, 0.5, 0.3609], ["H", 0.5, 0.8333, 0.3609], ["H", 0.6667, 0.6667, 0.3609], ["H", 0.6667, 0.1667, 0.3609], ["H", 0.8333, 0.5, 0.3609], ["H", 0.0, 0.8333, 0.3609], ["H", 1.0, 0.3333, 0.3609], ["Ga", 0.9972, 0.4964, 0.9991], ["Ga", 0.1682, 0.8334, 0.0061], ["Ga", 0.0021, 0.0043, 0.9977], ["Ga", 0.1732, 0.3335, 0.9976], ["Ga", 0.3386, 0.6653, 0.9992], ["Ga", 0.3347, 0.1674, 0.9986], ["Ga", 0.5055, 0.5008, 0.002], ["Ga", 0.6675, 0.8362, 0.9991], ["Ga", 0.5025, 0.9984, 0.9999], ["Ga", 0.668, 0.3323, 0.0023], ["Ga", 0.8336, 0.6669, 0.0008], ["Ga", 0.8382, 0.1663, 0.0008], ["N", 0.1681, 0.6649, 0.0129], ["N", 0.3354, 0.0011, 0.0142], ["N", 0.1696, 0.1663, 0.0137], ["N", 0.3362, 0.4996, 0.0145], ["N", 0.4995, 0.8331, 0.0147], ["N", 0.4995, 0.3299, 0.0152], ["N", 0.6692, 0.6713, 0.0151], ["N", 0.8369, 0.9997, 0.0147], ["N", 0.6689, 0.1646, 0.0147], ["N", 0.8344, 0.5001, 0.0155], ["N", 0.0025, 0.8367, 0.0137], ["N", 0.0071, 0.3344, 0.0139], ["Ga", 0.1669, 0.6645, 0.0584], ["Ga", 0.3354, 0.0022, 0.0588], ["Ga", 0.1669, 0.1669, 0.0576], ["Ga", 0.333, 0.4992, 0.0582], ["Ga", 0.5003, 0.8332, 0.0583], ["Ga", 0.4995, 0.3327, 0.0588], ["Ga", 0.6668, 0.668, 0.0586], ["Ga", 0.8337, 0.9996, 0.0582], ["Ga", 0.6673, 0.1662, 0.0586], ["Ga", 0.8336, 0.5001, 0.0588], ["Ga", 0.9987, 0.8345, 0.0586], ["Ga", 0.0016, 0.3332, 0.0578], ["N", 0.0, 0.5, 0.073], ["N", 0.1667, 0.8333, 0.073], ["N", 0.0, 0.0, 0.073], ["N", 0.1667, 0.3333, 0.073], ["N", 0.3333, 0.6667, 0.073], ["N", 0.3333, 0.1667, 0.073], ["N", 0.5, 0.5, 0.073], ["N", 0.6667, 0.8333, 0.073], ["N", 0.5, 0.0, 0.073], ["N", 0.6667, 0.3333, 0.073], ["N", 0.8333, 0.6667, 0.073], ["N", 0.8333, 0.1667, 0.073], ["Ga", 0.0, 0.5, 0.1171], ["Ga", 0.1667, 0.8333, 0.1171], ["Ga", 0.0, 0.0, 0.1171], ["Ga", 0.1667, 0.3333, 0.1171], ["Ga", 0.3333, 0.6667, 0.1171], ["Ga", 0.3333, 0.1667, 0.1171], ["Ga", 0.5, 0.5, 0.1171], ["Ga", 0.6667, 0.8333, 0.1171], ["Ga", 0.5, 0.0, 0.1171], ["Ga", 0.6667, 0.3333, 0.1171], ["Ga", 0.8333, 0.6667, 0.1171], ["Ga", 0.8333, 0.1667, 0.1171], ["N", 0.1667, 0.6667, 0.1315], ["N", 0.3333, 1.0, 0.1315], ["N", 0.1667, 0.1667, 0.1315], ["N", 0.3333, 0.5, 0.1315], ["N", 0.5, 0.8333, 0.1315], ["N", 0.5, 0.3333, 0.1315], ["N", 0.6667, 0.6667, 0.1315], ["N", 0.8333, 1.0, 0.1315], ["N", 0.6667, 0.1667, 0.1315], ["N", 0.8333, 0.5, 0.1315], ["N", 0.0, 0.8333, 0.1315], ["N", 1.0, 0.3333, 0.1315], ["Ga", 0.1667, 0.6667, 0.1756], ["Ga", 0.3333, 1.0, 0.1756], ["Ga", 0.1667, 0.1667, 0.1756], ["Ga", 0.3333, 0.5, 0.1756], ["Ga", 0.5, 0.8333, 0.1756], ["Ga", 0.5, 0.3333, 0.1756], ["Ga", 0.6667, 0.6667, 0.1756], ["Ga", 0.8333, 1.0, 0.1756], ["Ga", 0.6667, 0.1667, 0.1756], ["Ga", 0.8333, 0.5, 0.1756], ["Ga", 0.0, 0.8333, 0.1756], ["Ga", 1.0, 0.3333, 0.1756], ["N", 0.0, 0.5, 0.1901], ["N", 0.1667, 0.8333, 0.1901], ["N", 0.0, 0.0, 0.1901], ["N", 0.1667, 0.3333, 0.1901], ["N", 0.3333, 0.6667, 0.1901], ["N", 0.3333, 0.1667, 0.1901], ["N", 0.5, 0.5, 0.1901], ["N", 0.6667, 0.8333, 0.1901], ["N", 0.5, 0.0, 0.1901], ["N", 0.6667, 0.3333, 0.1901], ["N", 0.8333, 0.6667, 0.1901], ["N", 0.8333, 0.1667, 0.1901], ["Ga", 0.0, 0.5, 0.2342], ["Ga", 0.1667, 0.8333, 0.2342], ["Ga", 0.0, 0.0, 0.2342], ["Ga", 0.1667, 0.3333, 0.2342], ["Ga", 0.3333, 0.6667, 0.2342], ["Ga", 0.3333, 0.1667, 0.2342], ["Ga", 0.5, 0.5, 0.2342], ["Ga", 0.6667, 0.8333, 0.2342], ["Ga", 0.5, 0.0, 0.2342], ["Ga", 0.6667, 0.3333, 0.2342], ["Ga", 0.8333, 0.6667, 0.2342], ["Ga", 0.8333, 0.1667, 0.2342], ["N", 0.1667, 0.6667, 0.2486], ["N", 0.3333, 1.0, 0.2486], ["N", 0.1667, 0.1667, 0.2486], ["N", 0.3333, 0.5, 0.2486], ["N", 0.5, 0.8333, 0.2486], ["N", 0.5, 0.3333, 0.2486], ["N", 0.6667, 0.6667, 0.2486], ["N", 0.8333, 1.0, 0.2486], ["N", 0.6667, 0.1667, 0.2486], ["N", 0.8333, 0.5, 0.2486], ["N", 0.0, 0.8333, 0.2486], ["N", 1.0, 0.3333, 0.2486], ["H", 0.3333, 1.0, 0.2716], ["H", 0.1667, 0.1667, 0.2716], ["H", 0.3333, 0.5, 0.2716], ["H", 0.5, 0.8333, 0.2716], ["H", 0.6667, 0.6667, 0.2716], ["H", 0.6667, 0.1667, 0.2716], ["H", 0.8333, 0.5, 0.2716], ["H", 0.0, 0.8333, 0.2716], ["H", 1.0, 0.3333, 0.2716], ["O", 0.2953, 0.7402, 0.8466], ["Hf", 0.5015, 0.1607, 0.9315], ["O", 0.3369, 0.1542, 0.9563], ["O", 0.727, 0.199, 0.7267], ["Hf", 0.4397, 0.8281, 0.9263], ["O", 0.8289, 0.6625, 0.9605], ["O", 0.3875, 0.1774, 0.8965], ["Hf", 0.9603, 0.2316, 0.8708], ["O", 0.3162, 0.657, 0.6732], ["O", 0.1983, 0.8393, 0.6731], ["O", 0.4731, 0.8021, 0.7881], ["O", 0.5024, 0.3688, 0.7692], ["Hf", 0.9338, 0.1014, 0.7649], ["O", 0.526, 0.4969, 0.961], ["Hf", 0.8137, 0.4307, 0.8691], ["N", 0.0073, 0.0093, 0.7971], ["O", 0.8262, 0.0065, 0.7238], ["Hf", 0.6215, 0.7177, 0.8819], ["O", 0.1756, 0.3028, 0.779], ["O", 0.0164, 0.4936, 0.6718], ["O", 0.503, 0.0258, 0.9011], ["O", 0.3594, 0.6604, 0.9581], ["Hf", 0.8809, 0.599, 0.759], ["Hf", 0.6418, 0.0337, 0.8656], ["O", 0.4042, 0.3, 0.8259], ["N", 0.5993, 0.1894, 0.792], ["Hf", 0.8527, 0.3194, 0.9323], ["Hf", 0.5801, 0.2341, 0.7482], ["O", 0.7026, 0.368, 0.6747], ["O", 0.025, 0.7412, 0.7882], ["O", 0.7497, 0.9382, 0.7814], ["Hf", 0.1759, 0.153, 0.9264], ["O", 0.0074, 0.3153, 0.727], ["O", 0.8076, 0.821, 0.9105], ["O", 0.5944, 0.8286, 0.8436], ["N", 0.2542, 0.6504, 0.7339], ["Hf", 0.609, 0.4674, 0.6998], ["O", 0.863, 0.5946, 0.9012], ["O", 0.9719, 0.582, 0.7192], ["N", 0.6287, 0.6419, 0.7262], ["O", 0.9607, 0.98, 0.6749], ["Hf", 0.3833, 0.5026, 0.9325], ["O", 0.8423, 0.1669, 0.9593], ["O", 0.644, 0.4296, 0.8509], ["O", 0.481, 0.5546, 0.8489], ["O", 0.1055, 0.1189, 0.734], ["O", 0.7276, 0.4291, 0.7314], ["Hf", 0.2878, 0.9518, 0.8776], ["Hf", 0.4486, 0.3718, 0.8727], ["O", 0.2164, 0.8929, 0.7314], ["Hf", 0.3435, 0.0361, 0.6976], ["N", 0.5658, 0.5246, 0.9043], ["Hf", 0.1834, 0.185, 0.8168], ["Hf", 0.7019, 0.5145, 0.9345], ["O", 0.9066, 0.2292, 0.7895], ["O", 0.2702, 0.8167, 0.9105], ["O", 0.502, 0.0203, 0.6747], ["Hf", 0.8598, 0.3741, 0.7037], ["Hf", 0.58, 0.4822, 0.8077], ["O", 0.2369, 0.0558, 0.8409], ["Hf", 0.4069, 0.0947, 0.8119], ["Hf", 0.8038, 0.813, 0.7019], ["N", 0.4428, 0.2486, 0.7161], ["Hf", 0.3656, 0.8392, 0.7562], ["O", 0.0057, 0.0287, 0.9565], ["Hf", 0.8181, 0.8923, 0.8209], ["Hf", 0.1227, 0.6894, 0.8225], ["O", 0.6275, 0.891, 0.9009], ["Hf", 0.6061, 0.739, 0.767], ["Hf", 0.6444, 0.0035, 0.7047], ["O", 0.7523, 0.4787, 0.7921], ["O", 0.48, 0.5063, 0.6742], ["O", 0.9647, 0.4747, 0.7708], ["O", 0.8354, 0.1752, 0.6764], ["O", 0.0936, 0.7917, 0.8584], ["O", 0.1292, 0.968, 0.9036], ["O", 0.2832, 0.8971, 0.792], ["O", 0.6591, 0.3225, 0.9603], ["O", 0.1483, 0.3024, 0.6709], ["Hf", 0.8082, 0.3238, 0.8046], ["O", 0.2793, 0.1215, 0.7781], ["O", 0.2152, 0.3352, 0.957], ["Hf", 0.9525, 0.793, 0.8883], ["O", 0.481, 0.0222, 0.7328], ["O", 0.6881, 0.3288, 0.9087], ["O", 0.4625, 0.0223, 0.8471], ["O", 0.4619, 0.5691, 0.79], ["O", 0.723, 0.7001, 0.7974], ["O", 0.9655, 0.398, 0.8944], ["Hf", 0.4042, 0.6703, 0.8242], ["Hf", 0.0148, 0.1674, 0.6973], ["N", 0.6445, 0.836, 0.6789], ["O", 0.423, 0.6573, 0.9028], ["O", 0.8373, 0.0384, 0.8515], ["O", 0.2735, 0.1141, 0.6687], ["O", 0.8124, 0.7655, 0.8555], ["O", 0.9477, 0.5129, 0.8342], ["O", 0.5291, 0.8224, 0.7315], ["O", 0.7828, 0.1372, 0.9038], ["O", 0.4835, 0.9975, 0.9584], ["O", 0.968, 0.4723, 0.9591], ["Hf", 0.1067, 0.9251, 0.7658], ["O", 0.9243, 0.8036, 0.7405], ["Hf", 0.8163, 0.9956, 0.9299], ["Hf", 0.3187, 0.288, 0.7468], ["Hf", 0.1428, 0.4629, 0.7606], ["O", 0.7891, 0.6539, 0.6759], ["O", 0.3206, 0.4558, 0.7299], ["O", 0.0091, 0.1393, 0.9051], ["O", 0.1272, 0.2794, 0.8459], ["Hf", 0.1526, 0.6677, 0.6965], ["N", 0.7771, 0.2424, 0.8493], ["Hf", 0.4385, 0.6352, 0.7047], ["O", 0.2099, 0.5818, 0.7997], ["O", 0.2882, 0.3429, 0.9022], ["O", 0.665, 0.8712, 0.9591]]}, "definitions": "The barrier for holes is the channel's valence edge less the insulator's, and that for electrons is the insulator's conduction edge less the channel's. By our own rule, the glass's valence edge passes over one filled level for every 20 anions, which in oxides usually puts it 0.2 to 0.7 eV under the highest, and with nitrogen can put it further. Its conduction edge passes over up to as many empty levels that are spread over fewer than ten atoms.", "run_times": ["r²SCAN and HSE06 on the channel's crystal (4 atoms): 11 s on 16 vCPUs (Intel Xeon).", "melt, quench and vibrations of the glass with PET-MAD, 6 runs (99 atoms): 1,754 to 2,446 s each on 4 vCPUs (AMD EPYC).", "r²SCAN relaxation of the glass in the DFT code, 6 runs (99 atoms): 129 to 827 s each on 16 vCPUs (AMD EPYC, Intel Xeon).", "levels of the glass in the DFT code, once with HSE06 and twice with dielectric-dependent PBE0, 6 runs (99 atoms): 423 to 873 s each on 16 vCPUs (AMD EPYC, Intel Xeon).", "melt and quench of the insulator on the channel with PET-MAD, 10 runs (284 atoms): 1,059 to 1,994 s each on 16 vCPUs (AMD EPYC).", "r²SCAN relaxation of the stack in the DFT code, 10 runs (374 atoms): 414 to 840 s each on 16 vCPUs (AMD EPYC, Intel Xeon)."]}